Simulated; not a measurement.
{"property": "capture of carriers at a defect's level", "host": "monoclinic HfO₂", "formula": "HfO2", "space_group": "P2_1/c", "defect": "Rh on a site of Hf", "symbol": "Rh_Hf", "level": "(-2/-3)", "method": "Every value is calculated by DFT, and not measured, in our plane-wave PAW DFT code. Each is under its method's name: the screened hybrid HSE06; DD-r²SCAN, which is r²SCAN with a share of 1/ε∞ = 0.22 of unscreened exact exchange; the middle-range hybrid HISS; or plain r²SCAN, whose gap is too narrow. The cell has 144 sites, on r²SCAN's lattice, with one mean-value k-point and smooth cutoffs centred on 510 eV (HSE06 and HISS) and 540 eV (DD-r²SCAN and r²SCAN). Each charge's start came from a search of many sites, shapes and spins in r²SCAN and HSE06. HSE06 relaxed those starts. To find two states that a downhill path joins, one charge's structure is then given the other charge and relaxed. Each method relaxed both states at those spins, and followed each along the line through the minima, with closed shells kept unpolarised. Lower electronic states were searched for at both minima's structures, and not at the other points. The points take a looser SCF tolerance than the default, which moved a test's energy by under 0.2 meV. Where the carrier leaves its orbital on the defect, the difference of the two curves is extended as a straight line. Levels have Kumagai and Oba's correction (Phys. Rev. B 89, 195205), and count from that method's own band edges. The ions beyond the cell are added, as a second vibration that a point charge displaces, to the relaxation energies, Huang–Rhys factors, light, barriers and cross-sections. Cross-sections follow Alkauskas, Yan and Van de Walle (Phys. Rev. B 90, 075202), on each method's anharmonic curves. All take HSE06's electron–phonon coupling with the bands within 26 meV of the edge, uncorrected for the cell's charge, and a point charge's Sommerfeld factor at HSE06's harmonic mean mass. That analysis is by our own code. There is no spin–orbit coupling, dispersion term, vibrational entropy or narrowing of the gap by vibrations.", "lab_check": {"result": "This kind missed most of the marks that were set before it was compared with measurements. Only its levels passed. The figures are HSE06's, mostly for Si, Ge and GaN, and no gate oxide or silicon nitride was checked.", "levels": "Passed in HSE06 and DD-r²SCAN, and missed in the other two. 55 of 57 were found, and missed by 0.13 eV on average (10% of the gap), and by up to 0.67. DD-r²SCAN's missed by 0.13, HISS's by 0.18 and r²SCAN's by 0.28. Differences within a host missed by 0.14 eV, which is 90% of their mean size, though those over 0.2 eV had the right sign in 93% of pairs. The only three in oxides (Ga₂O₃ and ZnO) were all about 0.4 eV too shallow (34 to 71% of their depth). HSE06's gaps of GaN and AlN are 8% too narrow, and the other hybrids' 5 to 16% too wide. Oxides' gaps may be further off.", "relaxation_energies": "Missed. 20 were too large by 0.17 eV on average (53% of the measured mean), as an offset and not a factor, and the other hybrids' were larger still. In GaN about 0.07 eV of that comes from how the measured ones are defined. Changes within a host were good to 28%, and those over 0.1 eV had the right sign in 96% of pairs. Ten phonon energies were 37% too low, largely as they leave out the ions beyond the cell.", "light": "Missed. All 16 energies were too low, by 0.45 eV on average (17%; DD-r²SCAN's missed by 12% and HISS's by 11%) and by up to 1.3 in ZnO, though changes over 0.2 eV within a host all had the right sign. Ten widths in GaN were within 11% on average, but their order was unreliable.", "cross_sections": "Missed badly. 30 of 44 got a value. The 16 that release under three times their relaxation energy were off by a median factor of 10, and by up to 10⁵. The other 14 were off by a median factor of about 6,000, and by up to 10¹⁰ or more, nearly all too low, as were all 7 at attractive centres.", "barriers": "Missed. The cross-sections' own had a value for only 11, which missed by 0.02 eV on average, or as much as their size. Of the 16 classical barriers on the curves, 8 were under 0.1 eV, and the rest were 0.12 to 2.3 eV. So a high barrier or a small cross-section here doesn't show that the real capture is slow."}, "known_error": "A random sample, of 69 levels of 25 defects, was repeated in HSE06 in a cell about twice as large, at one k-point. In gaps over 2 eV the levels moved by 0.3% of the gap on average, the relaxation energies by 1.5% of their mean and the barriers by 5% of theirs. In narrower gaps those were 1.3%, 7% and 27%, the last mostly in a few cases. Cross-sections typically moved under twofold, but at worst by over 10⁵ (in Ge). By the later, fuller set of those repeats, about one in nine distances between the minima, and one in seven Huang–Rhys factors, moved by 10% or more. Searching 26 crossings in all coordinates changed their barriers by about 20% of their mean, and lowered 5 by over 0.1 eV. In a small cell, VASP's HSE06 repeated 172 sums of the two relaxation energies to 0.3% of their mean in the wider gaps, and to 0.5% in the narrower. In one more it ended in another electronic state, and was 55% higher. A barrier that rests on an extended curve is rough. Searching 47 defects again, with three times the random moves, found a state that was over 0.1 eV lower at 5 of their 154 stable charges (3%), all in oxides.", "definitions": "Q is the mass-weighted distance along the straight line from the higher charge's minimum (x = 0) to the lower's (x = 1). A charge's relaxation energy is its energy at the other's structure above its own minimum. Its phonon energy is from the cell's curvature along Q about that minimum, and its Huang–Rhys factor counts the phonons in its relaxation. A barrier on the curves is the least classical energy at which the two states meet, with the carrier at its band's edge. Tunnelling or a crossing off the line can make a real activation energy far lower, and a repulsive centre's field adds to it. Marcus's is (released − λ)²/4λ, for the mean relaxation energy λ, where the two are within twofold. A capture is inverted if it releases more than the final charge's relaxation energy. Light's energies are vertical ones, between the level and that band's edge. They're given where they lie in the gap and both charges keep the carrier on the defect, and don't show that it glows. A width is at half height, for a Gaussian. It takes one vibration along the line for all those in the cell, and so is narrower than they would give wherever soft and stiff ones both take part. A cross-section is for direct capture by many phonons alone, into one final structure, and is the coefficient over √(3kT/m), with the density-of-states mass. It leaves out capture through excited or hydrogen-like states, other vibrations, Auger capture and light, so a real one can be far larger. The carrier is taken to be in its band, though many oxides trap holes by themselves. A host's atom between the sites, with an empty site beside it, has sometimes just swung aside by about 1 Å, with its bonds whole. A small v is a vacancy.", "notes_with_values_in_HSE06_unless_they_name_another_method": ["In this host HSE06 traps a hole with no defect, about 0.11 eV from its band's edge. So a defect binds one only by as much as its level is deeper than that.", "Some of these results are doubtful; see the notes after them."], "band_gap_eV": {"HSE06": 5.72, "DD-r²SCAN": 6.58, "HISS": 6.58, "r²SCAN": 4.59}, "level_above_valence_band_eV": {"HSE06": 4.18, "DD-r²SCAN": 4.78, "HISS": 5.02, "r²SCAN": 3.33}, "distance_between_the_minima_u½Å": {"HSE06": 2.77, "DD-r²SCAN": 2.81, "HISS": 2.74, "r²SCAN": 2.75}, "longest_move_of_an_atom_Å": {"HSE06": 0.21, "DD-r²SCAN": 0.21, "HISS": 0.2, "r²SCAN": 0.22}, "part_of_each_relaxation_energy_from_ions_beyond_the_cell_eV": 0.28, "states": [{"charge": -2, "net_spin_μB": 1, "structure_in_HSE06": "One Rh lies 0.82 Å from a 7-fold site of Hf, with 4 O at 1.97 to 2.07 Å.", "relaxation_energy_eV": {"HSE06": 0.96, "DD-r²SCAN": 0.99, "HISS": 1.02, "r²SCAN": 0.88}, "phonon_energy_meV": {"HSE06": 27, "DD-r²SCAN": 27, "HISS": 29, "r²SCAN": 26}, "Huang_Rhys_factor": {"HSE06": 28.0, "DD-r²SCAN": 29.0, "HISS": 29.0, "r²SCAN": 27.0}}, {"charge": -3, "net_spin_μB": 0, "structure_in_HSE06": "One Rh lies 0.89 Å from a 7-fold site of Hf, with 4 O at 1.99 to 2.10 Å and 1 Hf at 2.70 Å.", "relaxation_energy_eV": {"HSE06": 0.92, "DD-r²SCAN": 0.95, "HISS": 0.98, "r²SCAN": 0.86}, "phonon_energy_meV": {"HSE06": 27, "DD-r²SCAN": 27, "HISS": 29, "r²SCAN": 26}, "Huang_Rhys_factor": {"HSE06": 27.0, "DD-r²SCAN": 28.0, "HISS": 28.0, "r²SCAN": 25.0}}], "electron_capture": {"reaction": "Rh_Hf(-2) + e⁻ → Rh_Hf(-3)", "centre": "repulsive", "energy_released_eV": {"HSE06": 1.54, "DD-r²SCAN": 1.8, "HISS": 1.55, "r²SCAN": 1.25}, "barrier_on_the_curves_eV": {"r²SCAN": 0.05}, "Marcus's_barrier_eV": {"HSE06": 0.1, "DD-r²SCAN": 0.18, "HISS": 0.08, "r²SCAN": 0.04}, "emitted_light_eV": {"HSE06": 0.62, "DD-r²SCAN": 0.85, "HISS": 0.58, "r²SCAN": 0.4}, "its_width_at_0_K_eV": {"HSE06": 0.47, "DD-r²SCAN": 0.47}, "absorbed_light_that_frees_the_carrier_eV": {"HSE06": 2.5, "DD-r²SCAN": 2.79, "HISS": 2.57, "r²SCAN": 2.14}, "doubts_on_the_cross_section": "With the coupling at Rh_Hf(-2) instead, HSE06 gives 4.6e-22 cm².", "direct_multiphonon_cross_section_at_300_K_cm²": {"HSE06": 4.1e-23, "DD-r²SCAN": 4.2e-24, "HISS": 6.1e-23, "r²SCAN": 1.9e-22}, "its_range_among_the_hybrids_in_decades": 1.2, "in_HSE06": {"coupling_eV_per_u½Å": 0.0004, "coupling_taken_at": "Rh_Hf(-3)", "Sommerfeld_factor_at_300_K": 0.00016, "coefficient_at_300_K_cm³_per_s": 3.8e-16, "cross_section_cm²": {"150 K": 1.5e-24, "450 K": 2.4e-22}, "its_activation_energy_near_300_K_eV": 0.12}}, "hole_capture": {"reaction": "Rh_Hf(-3) + h⁺ → Rh_Hf(-2)", "centre": "attractive", "energy_released_eV": {"HSE06": 4.18, "DD-r²SCAN": 4.78, "HISS": 5.02, "r²SCAN": 3.33}, "barrier_rests_on_an_extended_curve_in": "r²SCAN", "barrier_on_the_curves_eV": {"HSE06": "over 2.5", "DD-r²SCAN": "over 2.5", "HISS": "over 2.5"}, "Marcus's_barrier_eV": {"HSE06": "over 2.5", "DD-r²SCAN": "over 2.5", "HISS": "over 2.5", "r²SCAN": 1.75}, "emitted_light_eV": {"HSE06": 3.22, "DD-r²SCAN": 3.79, "HISS": 4.0, "r²SCAN": 2.45}, "its_width_at_0_K_eV": {"HSE06": 0.48, "DD-r²SCAN": 0.49, "HISS": 0.5, "r²SCAN": 0.46}, "absorbed_light_that_frees_the_carrier_eV": {"HSE06": 5.1, "DD-r²SCAN": 5.73, "HISS": 6.0, "r²SCAN": 4.19}, "doubts_on_the_cross_section": "In HSE06 the capture releases over three times its relaxation energy, where one vibration gives far too little, and other routes usually take over. An attractive centre often captures much faster through its hydrogen-like states.", "direct_multiphonon_cross_section_at_300_K_cm²": {"HSE06": "under 1e-24", "DD-r²SCAN": "under 1e-24", "HISS": "under 1e-24", "r²SCAN": "under 1e-24"}, "in_HSE06": {"coupling_eV_per_u½Å": 0.0058, "coupling_taken_at": "Rh_Hf(-2)", "Sommerfeld_factor_at_300_K": 45.0}}, "agreement_between_methods": {"the_level_lies": {"in the gap's upper half": "HSE06, DD-r²SCAN, HISS and r²SCAN"}, "the_lower_barrier_on_the_curves_is": {"the electron's": "HSE06, DD-r²SCAN, HISS and r²SCAN"}, "the_electron's_capture_is": {"inverted": "HSE06, DD-r²SCAN, HISS and r²SCAN"}, "the_hole's_capture_is": {"inverted": "HSE06, DD-r²SCAN, HISS and r²SCAN"}, "range_of_λ_among_the_hybrids_as_percent_of_its_mean": 6}, "atoms_in_HSE06": {"orbital_that_takes_the_carrier": "By Löwdin's projections at x = 0.5 and one k-point, which can make like atoms differ, it has 86% on Rh1 (mostly d), and 0% on the half of the atoms that is furthest from the defect.", "bonds_and_near_distances_that_change_most_Å_from_-2_to_-3": ["Hf1–Rh1 2.886 → 2.701", "Hf1–O7 2.139 → 2.226", "Hf3–O4 2.202 → 2.127", "O2–Rh1 2.027 → 2.101", "Hf1–O6 2.221 → 2.280", "Hf2–O8 2.356 → 2.411"], "columns": "atom | place at x = 0, in Å from the defect's middle | move to x = 1, in Å | moments at x = 0 and 1, in μB | Bader charges likewise", "nearest_atoms": ["Rh1 | 0.00 0.00 0.00 | -0.07 0.03 -0.10 | 0.88 0.00 | 1.10 0.61", "O1 | 0.85 1.78 0.12 | -0.01 0.01 0.04 | 0.00 0.00 | -1.25 -1.26", "O2 | 1.50 -0.97 0.95 | -0.01 0.02 -0.05 | 0.01 0.00 | -1.27 -1.29", "O3 | -1.03 -1.59 -0.71 | -0.02 -0.03 -0.02 | 0.00 0.00 | -1.32 -1.33", "O4 | -1.49 1.10 -0.93 | -0.11 0.05 0.01 | 0.00 0.00 | -1.32 -1.32", "Hf1 | 0.14 2.23 -1.82 | 0.02 -0.09 0.05 | 0.01 0.00 | 2.75 2.69", "O5 | 1.31 0.69 -2.54 | 0.12 0.10 -0.14 | 0.03 0.00 | -1.37 -1.36", "Hf2 | 2.04 -0.36 2.87 | -0.03 0.01 -0.04 | 0.00 0.00 | 2.75 2.75", "Hf3 | -2.49 2.58 0.37 | 0.00 0.00 0.01 | 0.00 0.00 | 2.77 2.77", "O6 | -0.96 3.77 -0.65 | 0.00 0.01 0.01 | 0.00 0.00 | -1.41 -1.41", "O7 | -0.52 3.67 -3.25 | -0.01 -0.03 0.00 | 0.00 0.00 | -1.41 -1.42", "O8 | 3.28 -1.43 4.56 | 0.01 0.00 0.00 | 0.00 0.00 | -1.41 -1.41"]}, "curves_in_HSE06": {"columns": "x | Q in u½Å | the cell's energy in eV above its own minimum, of Rh_Hf(-2) | of Rh_Hf(-3). Brackets mark a point that the curve leaves out, as one charge's electrons are changing their state there or before it, and a dash one that wasn't obtained.", "points": ["-1.89 | -5.23 | 2.609 | 4.990", "-1.40 | -3.89 | 1.409 | 3.491", "-0.93 | -2.58 | 0.608 | 2.290", "-0.46 | -1.26 | 0.143 | 1.328", "0.00 | 0.00 | 0.000 | 0.641", "0.25 | 0.69 | 0.042 | 0.365", "0.50 | 1.38 | 0.168 | 0.165", "0.75 | 2.08 | 0.377 | 0.042", "1.00 | 2.77 | 0.671 | 0.000", "1.46 | 4.03 | 1.438 | 0.148", "1.92 | 5.31 | 2.518 | 0.612", "2.37 | 6.57 | 3.914 | 1.413", "2.84 | 7.85 | 5.696 | 2.614"]}, "host_crystal": {"primitive_cell_Å": ["5.1136 0.0000 -0.0068", "0.0000 5.1816 0.0000", "-0.8647 0.0000 5.2237"], "supercell_matrix": [[-1, 2, -1], [1, 2, 1], [2, -1, -1]], "nearest_image_Å": 12.4, "means_over_directions_in_r²SCAN": {"optical_permittivity": 4.55, "static_permittivity": 17.6, "mean_longitudinal_optical_phonon_meV": 83}, "masses_of_one_band_and_valley_in_HSE06": {"electron": {"density_of_states": 1.6, "harmonic_mean": 1.3}, "hole": {"density_of_states": 3.1, "harmonic_mean": 2.7}}}, "notes_on_the_results": {"notes_with_values_in_HSE06_unless_they_name_another_method": ["This Rh_Hf(-2) lies 0.08 eV above the lowest that was found at that charge, and so is metastable. The level between the two charges' lowest states is at 4.26 eV from the valence band's edge."]}, "run_times": ["HSE06 relaxation and search for lower electronic states in our DFT code, 4 runs (144 atoms): 44 to 48 s each on one H200.", "HSE06 in our DFT code: both charges' relaxations, the points of both curves, and the searches for lower electronic states (144 atoms): 331 s on one H200.", "HSE06 relaxation of the perfect supercell, and band edges in the primitive cell, in our DFT code (144 atoms): 19 s on one H200.", "HSE06 electron–phonon couplings with the band edges in our DFT code (144 atoms): 193 s on one H200.", "DD-r²SCAN in our DFT code: both charges' relaxations, the points of both curves, and the searches for lower electronic states (144 atoms): 380 s on one H200.", "DD-r²SCAN relaxation of the perfect supercell, and band edges in the primitive cell, in our DFT code (144 atoms): 17 s on one H200.", "HISS in our DFT code: both charges' relaxations, the points of both curves, and the searches for lower electronic states (144 atoms): 396 s on one H200.", "HISS relaxation of the perfect supercell, and band edges in the primitive cell, in our DFT code (144 atoms): 49 s on one H200.", "r²SCAN in our DFT code: both charges' relaxations, the points of both curves, and the searches for lower electronic states (144 atoms): 1,383 s on 32 vCPUs (AMD EPYC).", "r²SCAN relaxation of the perfect supercell, and band edges in the primitive cell, in our DFT code (144 atoms): 20 s on 32 vCPUs (AMD EPYC)."]}